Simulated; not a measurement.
{"formula": "C13H10CrO5S", "space_group": "P-1", "property": "refractive index and optical absorption", "method": {"name": "r²SCAN+rVV10 by independent particles, moved to HSE06's gap, without excitons, local fields, phonons or spin–orbit coupling", "program": "dft", "known_error": "In our tests on three crystals of molecules or rare-gas atoms the refractive index was 6 to 9% too high, partly because their relaxed cells are denser than the measured ones."}, "notes": ["The onsets rest on HSE06's gap, which is too narrow in such crystals, and leave out excitons, which lower a real edge and so take back much of that error, or reverse it. In our two tests, that gap lay 0.3 and 0.4 eV above the measured edge of absorption.", "Coordinates of k are in the reciprocal axes of the conventional cell."], "caution": "Some of these results are doubtful; see the notes after them.", "values": {"refractive_index_at_long_wavelengths": 1.94, "electronic_permittivity": 3.76, "refractive_index_at_589_nm": 2.05, "refractive_index_at_589_nm_by_polarisation": {"at 53° from c": 1.87, "at 38° from b": 2.03, "at 37° from a": 2.24}, "birefringence_at_long_wavelengths": 0.268, "birefringence_at_589_nm": 0.373, "abbe_number": null, "onset_of_direct_absorption_at_1_per_μm_eV": 2.9, "onset_above_band_gap_eV": 0.21, "onset_of_direct_absorption_at_10_per_μm_eV": 3.15, "direct_absorption_at_589_nm_per_μm": 0, "efficiency_of_an_ideal_solar_cell_0.5_μm_thick_by_direct_absorption_percent": 5.3}, "structure": {"cell": {"a": 7.325, "b": 9.429, "c": 10.589, "alpha": 70.89, "beta": 73.57, "gamma": 77.42}, "sites": [["Cr", "2i", 0.1668, 0.2994, 0.2375], ["H", "2i", 0.0277, 0.0759, 0.0723], ["H", "2i", 0.0895, 0.1941, 0.6734], ["H", "2i", 0.174, 0.8964, 0.1066], ["H", "2i", 0.2418, 0.9435, 0.6402], ["H", "2i", 0.2826, 0.0668, 0.018], ["H", "2i", 0.2655, 0.3446, 0.7386], ["H", "2i", 0.3111, 0.4305, 0.4337], ["H", "2i", 0.3986, 0.7516, 0.2363], ["H", "2i", 0.4816, 0.4873, 0.2742], ["H", "2i", 0.4413, 0.5805, 0.5677], ["C", "2i", 0.0038, 0.6943, 0.5945], ["C", "2i", 0.0402, 0.659, 0.8444], ["C", "2i", 0.1582, 0.4999, 0.218], ["C", "2i", 0.1641, 0.0163, 0.0968], ["C", "2i", 0.2341, 0.1502, 0.6868], ["C", "2i", 0.3189, 0.0098, 0.6685], ["C", "2i", 0.334, 0.2354, 0.7231], ["C", "2i", 0.3452, 0.3298, 0.0674], ["C", "2i", 0.4021, 0.2039, 0.3161], ["C", "2i", 0.3974, 0.961, 0.2765], ["C", "2i", 0.459, 0.4099, 0.3775], ["C", "2i", 0.4792, 0.8185, 0.2611], ["C", "2i", 0.4957, 0.0499, 0.3103], ["O", "2i", 0.1123, 0.6716, 0.4976], ["O", "2i", 0.1383, 0.6291, 0.2057], ["O", "2i", 0.1686, 0.6371, 0.8945], ["O", "2i", 0.4586, 0.354, 0.9654], ["O", "2i", 0.5049, 0.2573, 0.3689], ["S", "2i", 0.1613, 0.0403, 0.2602]], "relaxed_in": "r²SCAN+rVV10", "starting_structure": "a measured one from the Crystallography Open Database"}, "ground_state": {"method": "r²SCAN+rVV10", "program": "dft", "energy_above_hull_meV_per_atom": 351, "magnetic_order": "none"}, "notes_on_the_results": {"notes": ["Every transition is moved up by 0.85 eV, which makes the least direct gap 2.70 eV, as in HSE06. That is also its band gap, to within 0.02 eV.", "The transition across r²SCAN+rVV10's least direct gap, at the zone-boundary point k = (0, 0.5, 0.5), is weak: its Kane energy 2|p|²/m is 0.03 eV, as a mean over polarisations. The first transition at that point whose mean Kane energy is 1 eV or more lies 2.09 eV higher.", "Some polarisation reaches 1 per μm at 2.70 eV, but from 3.62 to 3.97 eV none does, and only at 4.11 eV do they all. The first polarisation lies at 39° from a and the last at 57° from c, 60° apart. In between, the strongest absorption falls back to 0.00 per μm, at 3.70 eV.", "Up to 10 eV, the mean ε₂, smoothed by 0.1 eV, has 7 peaks, of which the lowest in energy and the most prominent are 3.1 at 3.3 eV, 3.8 at 4.3 eV, 5.6 at 5.2 eV and 6.1 at 5.6 eV.", "The mean index rises by 0.1206 from 656 to 486 nm, for an Abbe number of 8.7, which doesn't count, since the crystal absorbs at or near those wavelengths.", "Sunlight (AM1.5G) offers 4.1 mA/cm² above the band gap of 2.69 eV, of which a film 500 nm thick on a mirror, with no reflection at its front, absorbs 2.4. With only the radiative loss of a perfect absorber with that gap, a film's efficiency would be 5.3%.", "A weaker band lies below the main absorption, and the onset at 1 per μm may be either's.", "The remaining notes are on the crystal's structure and ground state.", "Its volume ends 9% smaller than in the measured structure from which it began. The calculation leaves out thermal and zero-point expansion.", "In our tests on crystals of molecules, so narrow a gap in r²SCAN+rVV10 was typically 25 to 40% narrower than HSE06's."]}, "run_times": {"this_property": ["HSE06 single point with band energies (60 atoms, 18 k-points, bands at 7 k-points): 31 s on 32 vCPUs (AMD EPYC).", "r²SCAN+rVV10 single point with independent-particle optics (60 atoms, 36 k-points, 275 bands, k·p interpolation between the k-points): 3.2 min on 16 vCPUs (Intel Xeon).", "r²SCAN+rVV10 single point with independent-particle optics (60 atoms, 36 k-points, 1 k-point for the optics, 90 empty bands): 62 s on 16 vCPUs (Intel Xeon).", "Together these used 85 vCPU-minutes."]}}